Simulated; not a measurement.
{"formula": "YbBi2O4", "space_group": "P2_1/m", "property": "band gap", "method": {"name": "HSE06, without phonons or spin–orbit coupling", "program": "dft", "known_error": "In our tests HSE06 left no gap in two magnets that are measured to have one of about 1 eV or more."}, "notes": ["The calculation keeps the crystal's symmetry, so it could miss a gap that needs orbitals or charges to order, or atoms to pair.", "The remaining notes are on the crystal's structure and ground state.", "r²SCAN binds trivalent Yb too weakly, by about 0.6 eV for each Yb atom beyond its usual error, and divalent YbCl₂ by 0.4, in our tests against measurement. It also puts Yb's filled 4f levels too high, which narrows the gap of a compound of divalent Yb or closes it.", "r²SCAN+rVV10 can give a metal moments that are too large, or that the real one lacks, and can choose the wrong order."], "caution": "The crystal's structure or ground state is in some doubt; see the notes after the results.", "structure": {"cell": {"a": 6.148, "b": 3.893, "c": 9.678, "beta": 102.26}, "sites": [["Yb", "2e", 0.2371, 0.25, 0.4774], ["Bi", "2e", 0.0027, 0.25, 0.8354], ["Bi", "2e", 0.5083, 0.25, 0.1809], ["O", "2e", 0.1582, 0.25, 0.2273], ["O", "2e", 0.5761, 0.25, 0.4063], ["O", "2e", 0.6602, 0.25, 0.8957], ["O", "2e", 0.9752, 0.25, 0.6136]], "relaxed_in": "r²SCAN+rVV10", "starting_structure": "a guess, made by putting other elements into another crystal's structure, and relaxing or resizing it with learned potentials"}, "values": {"band_gap_eV": 0.0, "sizes_of_the_largest_moments_within_atomic_spheres_μB": {"Yb": 0.81}}, "ground_state": {"method": "r²SCAN+rVV10", "program": "dft", "energy_above_hull_meV_per_atom": 123, "band_gap_eV": 0.0, "band_gap_with_spin_orbit_eV": 0.0, "magnetic_order": "ferromagnetic", "kind_of_order_is_decided_in_this_method": false}, "notes_on_the_results": {"notes": ["Neither spin has a gap at the Fermi level in HSE06.", "The remaining notes are on the crystal's structure and ground state.", "The crystal's relaxation began in space group C2/m with 14 atoms in the primitive cell, and didn't keep that symmetry.", "The magnetic order is undecided, since the lowest states are too close to rank with confidence.", "With an open 4f shell on Yb, the crystal may really have a gap: in our tests r²SCAN left none in NaYbS₂, to which HSE06 gave 2.2 eV."]}, "run_times": {"this_property": ["HSE06 single point with band energies (14 atoms, 84 k-points, bands at 14 k-points, spin-polarised): 56 min on 16 vCPUs (Intel Xeon)."]}}